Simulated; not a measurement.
{"formula": "YF3", "space_group": "Cmcm", "property": "refractive index and optical absorption", "method": {"name": "r²SCAN by independent particles, moved to HSE06's gap, without excitons, local fields, phonons or spin–orbit coupling", "program": "dft", "known_error": "In our tests on 54 crystals with direct gaps over 1.2 eV, it missed the refractive index measured below the gap by 3% on average, while Abbe numbers were about a quarter too high, and absorption near the edge was often only half the measured."}, "notes": ["The onsets rest on HSE06's gap, which is too narrow in such halides, and leave out excitons, which lower a real edge and so take back part of that error. In our tests on five, that gap lay from 1.5 eV under the measured edge of absorption to 0.3 above it.", "Coordinates of k are in the reciprocal axes of the conventional cell.", "The remaining notes are on the crystal's structure and ground state.", "The gap of a halide in r²SCAN is typically 25 to 35% too narrow, by our tests."], "structure": {"cell": {"a": 3.588, "b": 7.747, "c": 6.886}, "sites": [["Y", "4c", 0, 0.2511, 0.25], ["F", "4c", 0, 0.5506, 0.25], ["F", "8f", 0, 0.1565, 0.5663]], "relaxed_in": "r²SCAN", "starting_structure": "a calculated one from the Open Quantum Materials Database"}, "values": {"refractive_index_at_long_wavelengths": 1.57, "electronic_permittivity": 2.46, "refractive_index_at_589_nm": 1.58, "refractive_index_at_589_nm_by_polarisation": {"along a": 1.6, "along b": 1.55, "along c": 1.58}, "birefringence_at_long_wavelengths": 0.05, "birefringence_at_589_nm": 0.051, "abbe_number": 100, "onset_of_direct_absorption_at_1_per_μm_eV": 10.35, "onset_above_band_gap_eV": 0.49, "onset_of_direct_absorption_at_10_per_μm_eV": 10.69, "direct_absorption_at_589_nm_per_μm": 0, "efficiency_of_an_ideal_solar_cell_0.5_μm_thick_by_direct_absorption_percent": 0.0}, "measured": ["Measured on YF3 (Pnma): electronic permittivity 2.289 (along a, 295 K, polarized infrared reflectance).", "Measured on YF3 (Pnma): electronic permittivity 2.397 (along b, 295 K, polarized infrared reflectance).", "Measured on YF3 (Pnma): refractive index 1.46 (at 2500 nm)."], "ground_state": {"method": "r²SCAN", "program": "dft", "energy_above_hull_meV_per_atom": 27, "magnetic_order": "none"}, "notes_on_the_results": {"notes": ["Every transition is moved up by 1.53 eV, which makes the least direct gap 9.97 eV, as in HSE06. The band gap in HSE06 is 9.86 eV, and without phonons nothing is absorbed between the two.", "The transition across r²SCAN's least direct gap, at the zone-boundary point k = (0, 1, 0), is forbidden or nearly so: its Kane energy 2|p|²/m is under 0.01 eV. The first transition at that point whose mean Kane energy is 1 eV or more lies 0.67 eV higher.", "Direct absorption that is under 1 per μm, but can still matter in a thick piece, begins at the least direct gap of 9.97 eV.", "The polarisations' onsets lie close together: their spread, from where one reaches 1 per μm to where all do, is 0.07 eV.", "Up to 17 eV, the mean ε₂, smoothed, has a peak of 5.7 at 12.8 eV.", "The remaining notes are on the crystal's structure and ground state.", "The crystal lies 27 meV per atom above another structure of this formula, a measured one (COD 4124705) in space group Pnma."]}, "run_times": {"this_property": ["HSE06 single point with band energies (8 atoms, 81 k-points, bands at 8 k-points): 12 s on 16 vCPUs (AMD EPYC).", "r²SCAN single point with independent-particle optics, 2 runs (8 atoms, 180 k-points): 7 s (1 k-point for the optics, 29 empty bands) and 78 s (37 empty bands) on 4 vCPUs (AMD EPYC).", "Together these used 8.9 vCPU-minutes."]}}